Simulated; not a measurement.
{"formula": "RhRuNbO6", "space_group": "P-31c", "property": "magnetic ground state among collinear orders", "method": {"name": "r²SCAN", "program": "dft", "known_error": "On oxides and halides that come out as metals without a U in our tests, it told rightly whether a magnet has a net moment or is an antiferromagnet in 25 of 44, and gave moments to 32 of 38 that have no magnetic order. Its competing phases and elements may have used any of our builds. Put on one zero, their energies agreed within 0.13 meV per atom in nine of ten, but about one magnetic run in fifty ended in another state."}, "notes": ["The moments are spins alone, and a site's is that within a sphere whose radius is about 0.4 of its atom's shortest bond. That holds only a third to three quarters of a 4d or 5d ion's spin.", "Without a U, r²SCAN can turn an insulating oxide or halide with moments into a metal.", "r²SCAN can give a metal moments that are too large, or that the real one lacks, and can choose the wrong order."], "caution": "Some of these results are doubtful; see the notes after them.", "values": {"magnetic_order": "ferromagnetic", "kind_of_order_is_decided_in_this_method": true, "net_moment_μB_per_formula_unit": 2.0, "magnetisation_T": 0.24, "site_moments_μB": {"Rh": 0.03, "Ru": 1.05, "O": 0.09}, "spin_polarisation_at_fermi_level_percent": -100, "whole_band_gap_of_the_insulating_spin_eV": 1.62, "list_of_orders": [{"order": "parallel spins", "energy_meV_per_magnetic_atom": 0}, {"order": "spins opposed in none of the Ru–Ru pairs at 4.51 Å and 1/3 at 4.96 Å", "energy_meV_per_magnetic_atom": 11.2}, {"order": "spins opposed in none of the Ru–Ru pairs at 4.51 Å and 2/3 at 4.96 Å", "energy_meV_per_magnetic_atom": 20}, {"order": "spins opposed in half of the Ru–Ru pairs at 4.51 Å and 2/3 at 4.96 Å", "energy_meV_per_magnetic_atom": 23}, {"order": "spins opposed in all of the Ru–Ru pairs at 4.51 Å and 2/3 at 4.96 Å", "energy_meV_per_magnetic_atom": 23}]}, "structure": {"cell": {"a": 4.965, "c": 9.029}, "sites": [["Rh", "2c", "1/3", "2/3", 0.25], ["Ru", "2b", 0, 0, 0], ["Nb", "2d", "2/3", "1/3", 0.25], ["O", "12i", 0.0095, 0.3307, 0.625]], "relaxed_in": "r²SCAN", "starting_structure": "a calculated one from the Alexandria database"}, "ground_state": {"method": "r²SCAN", "program": "dft", "energy_above_hull_meV_per_atom": 66}, "notes_on_the_results": {"notes": ["By their coarse meshes of k-points, the list's energies can be several meV off.", "The polarisation is averaged over about 0.1 eV, and is negative since it favours the minority spin.", "This is the lowest state found from 16 collinear starts. The list's distances and energies, per Ru, are from rougher runs with fewer k-points, on the structure relaxed from parallel spins. With the two compared states relaxed and with the full k-points, the best other state of short period (spins opposed in all of the pairs at 4.51 Å and 2/3 at 4.96 Å) lies 14.7 meV per Ru higher. An order that turns over less often, as with two layers up and two down, or unevenly, as with one spin in four, lies closer to parallel spins, at +11.1 meV per Ru with the full k-points, but isn't counted as the best other state. At least one more order whose period is longer than the shortest in its direction lies closer too, and isn't counted either. The list leaves out further states, from +24 up.", "The Ru ions lie on a symmetry axis and, by a rough count from the net moment, may have their d level partly filled. Uniform strains that split it led to no clearly lower state, but no run started from a Jahn–Teller distortion that alternates from ion to ion. So r²SCAN could have missed a gap that needs such a distortion, or an order of the orbitals or charges.", "It is a half-metal, with its gap in the majority spin.", "The ground state leaves out spin–orbit coupling, which is strong on Ru, and can change or remove the moments, and with them the order and any gap."]}}